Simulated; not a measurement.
{"formula": "C3S2Cl4", "space_group": "P2_1/c", "property": "orbital make-up of the electronic states", "method": {"name": "r²SCAN+rVV10, with Löwdin's projections of the states", "program": "our DFT code", "known_error": "In our tests on 61 crystals, our DFT code and VASP agreed within 0.05 eV on a centre and 1 point on a share nine times in ten, but another choice of orbitals often changes a share by 10 to 60% of itself, and typically moves a centre by 0.1 eV, or by 0.3 for an early metal's d and 0.7 for a metal's p."}, "notes": ["Our DFT code projects the states on free atoms' orbitals, made orthogonal by Löwdin's method, and our own script averages over energy, so counts and shares are approximate.", "A shell's centre is the mean energy of the middle 80% of its filled states, over all its element's atoms, and its marks are the means around their 10% and 90% points. Its count includes its share of the bonds, so a formally empty shell has one too.", "Energies are from the valence-band top, and states are counted down to −17 eV. A shell may have gaps between its marks, so its centre is a mean and needn't be a level. Weight in a distant band can pull a mark far out, and the centre too.", "The shares of the highest filled and the lowest empty state are means over any states that are degenerate with them. Those within 0.3 eV can differ, since a flatter band nearby can outweigh that state.", "The rest of the states lies in shells that aren't named, such as most elements' outer s, or in no orbital, as between the atoms."], "caution": "The crystal's structure or ground state is in some doubt; see the notes after the results.", "values": {"filled_shells": {"C 2p": {"electrons_per_atom": 2.8, "centre_eV": null, "lower_mark_eV": null, "upper_mark_eV": -1.6}, "S 3p": {"electrons_per_atom": 3.7, "centre_eV": -4.35, "lower_mark_eV": null, "upper_mark_eV": -1.2}, "Cl 3p": {"electrons_per_atom": 5.1, "centre_eV": -2.75, "lower_mark_eV": -6.8, "upper_mark_eV": -0.3}}, "shares_within_0.3_eV_of_the_valence_band_top_percent": {"Cl 3p": 87, "S 3p": 7, "C 2p": 5, "the rest": 2}, "shares_within_0.3_eV_of_the_conduction_band_bottom_percent": {"C 2p": 51, "S 3p": 34, "Cl 3p": 11, "the rest": 5}, "shares_of_the_highest_filled_state_percent": {"Cl 3p": 89, "S 3p": 9, "C 2p": 2, "the rest": 1}, "shares_of_the_lowest_empty_state_percent": {"C 2p": 52, "S 3p": 32, "Cl 3p": 11, "the rest": 5}}, "structure": {"cell": {"a": 6.805, "b": 14.69, "c": 9.426, "beta": 123.91}, "sites": [["C", "4e", 0.0088, 0.1761, 0.2729], ["C", "4e", 0.051, 0.084, 0.3125], ["C", "4e", 0.1647, 0.693, 0.3979], ["S", "4e", 0.1073, 0.5073, 0.3478], ["S", "4e", 0.2921, 0.6021, 0.532], ["Cl", "4e", 0.1596, 0.2395, 0.9191], ["Cl", "4e", 0.2527, 0.0412, 0.5078], ["Cl", "4e", 0.2596, 0.7031, 0.9861], ["Cl", "4e", 0.4117, 0.0795, 0.1783]], "relaxed_in": "r²SCAN+rVV10", "starting_structure": "a calculated one from the Materials Cloud three-dimensional crystals database, as copied in the data set Massive Atomic Diversity"}, "ground_state": {"method": "r²SCAN+rVV10", "program": "our DFT code", "energy_above_hull_meV_per_atom": 134, "magnetic_order": "none"}, "notes_on_the_results": {"notes": ["Part of C 2p lies far down, among the s bands, which pull its lower mark down to −14.1 eV, and can pull its centre too, which comes out at −6.93 eV, so neither is given as a value.", "Part of S 3p lies far down, among the s bands, which pull its lower mark down to −9.5 eV, so that isn't given as a value.", "The remaining notes are on the crystal's structure and ground state.", "In our tests on crystals of molecules, so narrow a gap in r²SCAN+rVV10 was typically 25 to 40% narrower than HSE06's, which may itself be too narrow."]}, "run_times": {"this_property": ["Our DFT code, r²SCAN+rVV10 single point with density of states (36 atoms, 48 k-points, 252-point k-mesh for the density of states): 2.4 min on 16 vCPUs (Intel Xeon)."]}}